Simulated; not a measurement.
{"formula": "Li4Fe3Sb(PO4)4", "space_group": "P1", "property": "Bader charges", "method": {"name": "r²SCAN+U (U = 2.5 eV on Fe), with Bader's analysis of the density", "program": "our DFT code", "known_error": "In our tests on over 100 crystals, our DFT code's and VASP's mean charges of an element differed by 0.01 e in the median, and by about 0.3 e at most, in perchlorates, where our DFT code's match a calculation with all the electrons."}, "notes": ["Sites are numbered by element in the order of the structure's list, and are given only where an element's atoms differ by 0.05 e or more.", "A Bader charge is not an oxidation state: in a salt it's usually smaller, and in an alloy it also counts how the atoms share the space.", "Our own script averages the atoms' charges, and gives any maximum of the density on a bond between two like atoms of a non-metal or metalloid to those atoms.", "The values leave out spin–orbit coupling.", "The remaining notes are on the crystal's structure and ground state.", "In our tests on oxides, the gap in r²SCAN with a U missed measured ones by 0.5 eV on average, and was about as often too wide as too narrow.", "r²SCAN+U can choose the wrong magnetic order, or give one to a crystal that really has none.", "With a U, an order of the d orbitals can distort a crystal far more than it really does."], "caution": "The crystal's structure or ground state is in some doubt; see the notes after the results.", "values": {"mean_charges_e": {"Li": 0.91, "Fe": 1.49, "Sb": 1.5, "P": 3.86, "O": -1.56}, "charges_of_unlike_sites_e": {"Fe1": 1.54, "Fe2": 1.39, "Fe3": 1.53, "O1": -1.54, "O2": -1.49, "O3": -1.59, "O4": -1.58, "O5": -1.56, "O6": -1.56, "O7": -1.58, "O8": -1.54, "O9": -1.57, "O10": -1.6, "O11": -1.55, "O12": -1.56, "O13": -1.59, "O14": -1.59, "O15": -1.56, "O16": -1.56}, "mean_basin_volumes_Å3": {"Li": 3.1, "Fe": 10.9, "Sb": 22.3, "P": 2.8, "O": 14.6}}, "structure": {"cell": {"a": 4.755, "b": 6.023, "c": 11.131, "alpha": 98, "beta": 97.66, "gamma": 90.25}, "sites": [["Li", "1a", 0, 0, 0], ["Li", "1a", 0.0061, 0.5237, 0.021], ["Li", "1a", 0.6527, 0.6378, 0.4876], ["Li", "1a", 0.6708, 0.1182, 0.4692], ["Fe", "1a", 0.1172, 0.3277, 0.2752], ["Fe", "1a", 0.2044, 0.9336, 0.681], ["Fe", "1a", 0.5942, 0.8121, 0.2131], ["Sb", "1a", 0.5817, 0.3042, 0.7744], ["P", "1a", 0.068, 0.4095, 0.5722], ["P", "1a", 0.206, 0.858, 0.391], ["P", "1a", 0.4059, 0.7397, 0.9257], ["P", "1a", 0.6181, 0.2836, 0.1014], ["O", "1a", 0.2537, 0.9195, 0.8561], ["O", "1a", 0.2907, 0.5036, 0.8555], ["O", "1a", 0.2948, 0.7673, 0.051], ["O", "1a", 0.2985, 0.2848, 0.1008], ["O", "1a", 0.3179, 0.6377, 0.3254], ["O", "1a", 0.3213, 0.0451, 0.3261], ["O", "1a", 0.3721, 0.8913, 0.5222], ["O", "1a", 0.3968, 0.4089, 0.5875], ["O", "1a", 0.7165, 0.2487, 0.973], ["O", "1a", 0.7255, 0.7468, 0.9375], ["O", "1a", 0.7665, 0.0994, 0.1705], ["O", "1a", 0.7696, 0.5056, 0.1682], ["O", "1a", 0.8855, 0.8586, 0.389], ["O", "1a", 0.9256, 0.3717, 0.4374], ["O", "1a", 0.9607, 0.6341, 0.6295], ["O", "1a", 0.9623, 0.2042, 0.6269]], "relaxed_in": "r²SCAN+U (U = 2.5 eV on Fe)", "starting_structure": "a calculated one from the Alexandria database"}, "ground_state": {"method": "r²SCAN+U", "program": "our DFT code", "energy_above_hull_meV_per_atom": 73, "magnetic_order": "ferrimagnetic"}, "notes_on_the_results": {"notes": ["The remaining notes are on the crystal's structure and ground state.", "The crystal's relaxation began in space group Pm with 28 atoms in the primitive cell, and didn't keep that symmetry."]}, "run_times": {"this_property": ["Our DFT code, r²SCAN+U single point with Bader charges (56 atoms, 63 k-points, spin-polarised): 6.5 min on 16 vCPUs (Intel Xeon)."]}}